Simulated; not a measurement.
{"formula": "RbOs2O6", "space_group": "Fd-3m", "property": "relaxed structure and ground state", "method": {"name": "r²SCAN", "program": "VASP 6.6.1", "in_general": "The crystal is relaxed with density functional theory in VASP, a plane-wave PAW code, using r²SCAN, a meta-GGA functional, with spin. DFT starts from a learned potential's guess (PET-MAD or PET-OMat) where that lies near the starting structure, and from the starting structure too where the guess goes far. A few collinear magnetic orders are tried wherever a moment survives, and the relaxation keeps the starting symmetry unless such an order lowers it. All this is at 0 K, for perfectly ordered crystals, without zero-point energy, spin–orbit coupling, a Hubbard U or long-range dispersion forces. VASP gives the energies, forces and stresses, and our own optimiser moves the atoms and the cell, with the stress corrected for the finite cutoff.", "caveats": ["The ground state's runs didn't search the filling of the open d or f shell, so a state of lower energy, perhaps with a gap, may have been missed."]}, "caution": "Some of these results are doubtful; see the notes after them.", "values": {"volume_Å3_per_atom": 14.4, "density_g_per_cm3": 7.2, "formation_energy_eV_per_atom": -1.347, "cohesive_energy_eV_per_atom": 5.09, "band_gap_eV": 0.0, "magnetic_order": "antiferromagnetic", "net_spin_moment_μB_per_formula_unit": 0.0, "largest_atomic_spin_moment_μB": 0.7}, "structure": {"origin_choice": 2, "cell": {"a": 10.12}, "sites": [["Rb", "8a", 0.125, 0.125, 0.125], ["Os", "16d", 0.5, 0.5, 0.5], ["O", "48f", 0.4338, 0.125, 0.125]], "relaxed_in": "r²SCAN", "starting_structure": "a measured one from the Crystallography Open Database", "before_relaxation": {"space_group": "Fd-3m", "origin_choice": 2, "cell": {"a": 10.114}, "sites": [["Rb", "8a", 0.125, 0.125, 0.125], ["Os", "16d", 0.5, 0.5, 0.5], ["O", "48f", 0.4332, 0.125, 0.125]]}}, "measured": ["Measured at 300 K: a = 10.114 Å (Galati et al., Journal of Materials Chemistry, 2006; COD 7202515). The relaxed volume is 0.2% larger. In the measured cell, the relaxed fractional coordinates put every atom within 0.01 Å of its measured place."], "notes_on_the_results": {"notes": ["Relaxed RbOs₂O₆: space group Fd-3m, 18 atoms in the primitive cell, 14.40 Å³ per atom, 7.20 g/cm³", "Neighbours: Rb has 18 O (6 at 3.13 and 12 at 3.63 Å). Os has 6 O at 1.91 Å [OsO₆ octahedron]. O has 2 Os at 1.91 Å (139° apart) and 3 Rb (1 at 3.13 and 2 at 3.63 Å). The shortest Os–Os distance is 3.58 Å.", "Formation energy: −1.347 eV per atom, from bcc Rb (space group Im-3m), hcp Os (space group P6_3/mmc) and O₂ molecules.", "Magnetism: antiferromagnetic, with no net moment. Spins are opposed in 2/3 of the Os–Os pairs at 3.58 Å. The spins form (210) layers 1.1 Å apart, two up and two down. The moments within atomic spheres, whose radii are about 0.4 of each atom's shortest bond and so grow with it, are Os ±0.70; O ±0.06 and 0.00 μB.", "This is the lowest state found from seven collinear starts. On the structure relaxed from parallel spins, rougher runs with fewer k-points give the states these energies in meV per Os, by the share of Os–Os pairs that are opposed: 2/3 at 3.58 Å and 2/3 at 6.20 Å, −43; this order (2/3 at 3.58 Å and 1/3 at 6.20 Å), −41; half at 3.58 Å and half at 6.20 Å (0.9 μB on Os), −21; 1/3 at 3.58 Å and 2/3 at 6.20 Å, −19.6; no moments, 0. With each relaxed and with the full k-points, this state lies 84 meV per Os below the state without moments. The order that is lowest in the list has no final run to set against this one, so the pattern of the opposed spins is in doubt. The list leaves out further states, from +66 up.", "This order shifts atoms by up to 0.08 Å, which is averaged out in the structure above.", "Band gap (r²SCAN): none, as the valence and conduction bands overlap, by at least 0.16 eV. The density of states at the Fermi level, averaged over about 0.1 eV, is 0.27 per eV per atom."], "on_the_method": {"caveats": ["The order that is lowest in the list has no final run to set against this one, so the pattern of the opposed spins is in doubt."]}}, "run_times": {"this_calculation": ["VASP, r²SCAN single point, 8 runs: from 2.2 min (18 atoms, 4×4×4 k-mesh, light settings) to 11 min (36 atoms, 32 k-points, light settings) on 4 vCPUs (AMD EPYC), summing to 55 min.", "VASP, r²SCAN single point, 5 runs (36 atoms, spin-polarised): from 7.2 min (32 k-points, light settings) to 16 min (96 k-points) on 16 vCPUs (AMD EPYC), summing to 57 min.", "The learned potential PET-OMat, finite-difference Hessian to precondition DFT's relaxation, 6 runs: from 7 s to 10 s (both of those: 18 atoms) on 4 vCPUs, summing to 51 s.", "VASP, r²SCAN relaxation, 6 runs (spin-polarised): from 5.0 min (18 atoms, 5×5×5 k-mesh, 2 steps) to 50 min (18 atoms, 5×5×5 k-mesh, 5 steps) on 16 vCPUs, summing to 1.9 h.", "VASP, r²SCAN single point with band energies (36 atoms, 96 k-points, bands at 130 k-points, spin-polarised): 1.8 h on 16 vCPUs (AMD EPYC).", "Together these used 78 vCPU-hours."]}}